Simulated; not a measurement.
{"subject": "Diffusion of Cu in place of Rh, with one Rh vacancy, along the coincidence interface of RhAl(110) with O-terminated α-quartz SiO2(0001)", "series": ["Vacancies, alone or with a guest, diffusing along the coincidence interface of RhAl(110) with O-terminated α-quartz SiO2(0001), in which the moving element changes", "Diffusion of Cu in place of Rh, with one Rh vacancy, along interfaces of RhAl (CsCl type), in which the liner or cap changes"], "method": "Plane-wave PAW r²SCAN, at a cutoff of 540 eV, with no spin–orbit coupling, zero-point energy, tunnelling or entropy. The periodic cell has 224 sites and one defect, 8.4 Å from its images. Its size is fixed, as are the atoms at its second interface, 12.4 Å away through the RhAl and 11.0 Å on the other side. The perfect crystal's cell has 128 sites, and meshes that are about as dense. A learned potential proposed the defect's forms and the hops between them, some of several atoms at once, from 4.5 Å into the RhAl, where heights are negative, to 1.0 Å beyond the interface. The guest wasn't tried on the sites of the SiO2 or inside that, where it may lie lower. An optimiser of ours then relaxed on r²SCAN's forces the forms that might be lowest, and the forms and saddles of the lowest routes, aiming at 0.03 eV/Å, on 3 k-points and with a Gaussian smearing of 0.25 eV. Those runs had no spin. It passed by those of the host's hops that the potential, corrected by the case's DFT results, put about 0.3 eV or more under their route's top. For some lesser hop it found only a path that stays under the route's top, and no saddle. Hops in which atoms pass from site to site in a ring round the cell, or that take an antisite about half its width from the rest of the defect, were left out. Each relaxed hop was traced from end to end, in steps that move no atom by more than about 1 Å, so a short one may have no points but its ends and its top. No frequencies were calculated. Each energy is a single point on 21 k-points, with a search for lower electronic states, extrapolated from a smearing of 0.15 eV. There the program solves a few k-points and interpolates to the rest, and the search's trials take a coarser mesh. The other methods are such single points on r²SCAN's deciding structures, on 21 k-points, scaled to their own volume of RhAl: PBEsol (510 eV, lengths × 0.9977) and RPBE (510 eV, lengths × 1.0142). Lengths, charges and moments are r²SCAN's. A route is a chain of hops that carries Cu on without end, at least partly along the named direction, and its migration barrier is its highest point over that defect's lowest form. A guest and its vacancy or extra atom travel together, within about half the cell's width, so routes on which they part are left out. Of the host's atoms only Rh was sent from site to site, so forms and routes with antisites weren't sought, though any that turned up count. They could raise or lower the barrier. Each migration barrier counts from the lowest state in its own cell, so where the interface binds the mover it can have a higher one than the crystal and still carry more.", "known_errors": "In random cases without a gap, a second search, twice as hard and on another potential, changed the easiest direction's value by 0.03 eV on average (2% of the mean value), and by over 0.1 eV in 4 of 32, and the other direction's by 0.02 eV on average (1% of the mean value), and by over 0.1 eV in 3 of 32. In tests, mostly of metals' grain boundaries, a new search in a cell of about twice the area changed the easiest direction's value by 0.15 eV on average (8% of the mean value), and by over 0.1 eV in 7 of 12, and the other direction's by 0.13 eV on average (6% of the mean value), and by over 0.1 eV in 3 of 11. One ordered boundary or interface at 0 K isn't a real one, which is more disordered and has many routes. ", "lab_check": "This sort missed its lab check, of activation energies along wires' interfaces. Differences between liners or caps were off by 0.39 eV, or 128% of their measured size. Real liners and caps are often amorphous, and ours are crystals.", "clean_interface": {"method": "r²SCAN", "surface_cells_of_wire_and_partner": [10, 6], "angle_between_their_shortest_lattice_vectors_deg": 0.0, "wire_strain_percent": 0, "partner_principal_strains_percent": [0.9, -1.1], "wire_thickness_A": 12.4, "partner_thickness_A": 11.0, "wire_atoms_in_a_full_layer": 20, "wire_atoms_added_at_the_interface": 2, "wires_outer_layers": [{"atoms": 2, "spacing_from_the_partners_first_layer_A": 0.04}, {"atoms": 20, "spacing_from_the_partners_first_layer_A": 2.06}], "pairs_across_the_interface": {"Al-O": {"shortest_A": 1.72, "within_2.24_A": {"pairs_per_nm2": 12.8, "mean_A": 1.83}}, "Al-Si": {"shortest_A": 2.69, "within_2.78_A": {"pairs_per_nm2": 0.8, "mean_A": 2.69}}, "Rh-O": {"shortest_A": 2.26, "within_2.5_A": {"pairs_per_nm2": 2.4, "mean_A": 2.31}}, "Rh-Si": {"shortest_A": 3.27}}, "work_of_parting_one_layer_within_the_wire_J_m2": 3.95, "partner": "Every layer of it has distorted, by 0.22 to 1.19 Å.", "found_by": "learned potentials' searches over translations and the number of the wire's formula units, with the lowest forms relaxed in r²SCAN. The orientation and termination were chosen, and the interface was kept sharp.", "antisites": "The clean interface already has Rh on a site of the crystal's Al (1.0 Å from the plane). Sites here are named by their atoms in the clean cell. So a guest or vacancy in such an atom's place is really on the other sublattice, and its binding includes that antisite's removal, while the other element in its place restores the crystal's order."}, "doubts": ["Some of these results are doubtful; see the notes after them."], "in_the_perfect_crystal": [{"defect": "Cu in place of Rh, with one Rh vacancy", "searched": {"PET-MAD": {"starts": 20, "forms": 4, "paths": 14}, "r²SCAN": {"forms": 4, "paths": 2}}, "forms": [{"form": "A", "Cu": {"neighbours_A": {"Al": [2.56, 2.56, 2.56, 2.56, 2.58, 2.58, 2.58, 2.58], "Rh": [2.88, 2.95, 2.95, 2.95, 2.95]}, "next_atom_beyond_those_A": 4.18, "Voronoi_volume_A3": 13.2, "from_the_nearest_Rh_site_A": 0.05, "Bader_charge_e": -1.22}, "emptiest_Rh_site_before_it_was_emptied": {"neighbours_A": {"Al": [2.58, 2.58, 2.58, 2.58, 2.58, 2.58, 2.58, 2.58], "Rh": [2.98, 2.98, 2.98, 2.98, 2.98, 2.98]}, "next_atom_beyond_those_A": 4.21, "Voronoi_volume_A3": 13.2}, "nearest_atom_to_that_site_now_A": 2.47, "Cu_to_that_A": 3.02, "over_the_lowest_form_eV": {"r²SCAN": 0.0}}, {"form": "B", "Cu": {"neighbours_A": {"Al": [2.57, 2.57, 2.57, 2.57, 2.57, 2.57, 2.6, 2.6], "Rh": [2.94, 2.94, 2.96, 2.96, 3.01, 3.01]}, "next_atom_beyond_those_A": 4.17, "Voronoi_volume_A3": 13.2, "from_the_nearest_Rh_site_A": 0.06, "Bader_charge_e": -0.81}, "emptiest_Rh_site_before_it_was_emptied": {"neighbours_A": {"Al": [2.58, 2.58, 2.58, 2.58, 2.58, 2.58, 2.58, 2.58], "Rh": [2.98, 2.98, 2.98, 2.98, 2.98, 2.98]}, "next_atom_beyond_those_A": 4.21, "Voronoi_volume_A3": 13.2}, "nearest_atom_to_that_site_now_A": 2.46, "Cu_to_that_A": 4.16, "over_the_lowest_form_eV": {"r²SCAN": 0.03}}, {"form": "C", "Cu": {"neighbours_A": {"Al": [2.55, 2.56, 2.56, 2.58, 2.58, 2.58, 2.62, 2.64], "Rh": [2.93, 2.93, 2.93, 3.01, 3.01, 3.01]}, "next_atom_beyond_those_A": 4.16, "Voronoi_volume_A3": 13.2, "from_the_nearest_Rh_site_A": 0.07, "Bader_charge_e": -0.84}, "emptiest_Rh_site_before_it_was_emptied": {"neighbours_A": {"Al": [2.58, 2.58, 2.58, 2.58, 2.58, 2.58, 2.58, 2.58], "Rh": [2.98, 2.98, 2.98, 2.98, 2.98, 2.98]}, "next_atom_beyond_those_A": 4.21, "Voronoi_volume_A3": 13.2}, "nearest_atom_to_that_site_now_A": 2.45, "Cu_to_that_A": 5.09, "over_the_lowest_form_eV": {"r²SCAN": 0.1}}], "main_hops": [{"hop": 1, "between_forms": ["A", "A"], "atoms_that_move_A": [["Cu", 3.07]], "Cu_at_the_top": {"neighbours_A": {"Al": [2.28, 2.29, 2.29, 2.29]}, "next_atom_beyond_those_A": 3.32, "Voronoi_volume_A3": 16.5, "Bader_charge_e": -1.15}, "top_over_its_two_ends_eV": {"r²SCAN": [2.5, 2.5]}, "top_over_the_lowest_form_eV": {"r²SCAN": 2.5}}, {"hop": 2, "between_forms": ["B", "A"], "atoms_that_move_A": [["Rh", 3.03]], "Rh_at_the_top": {"neighbours_A": {"Al": [2.32, 2.32, 2.32, 2.32]}, "next_atom_beyond_those_A": 3.3, "Voronoi_volume_A3": 16.8, "Bader_charge_e": -1.79}, "top_over_its_two_ends_eV": {"r²SCAN": [3.51, 3.54]}, "top_over_the_lowest_form_eV": {"r²SCAN": 3.54}}], "lowest_route_in_any_direction": {"hops_in_a_repeat": 5, "repeat_A": 2.98, "highest_hop": 2, "migration_barrier_eV": {"r²SCAN": 3.54, "PBEsol": 3.48, "RPBE": 3.1}}}], "at_the_interface": [{"defect": "Cu in place of Rh, with one Rh vacancy", "searched": {"PET-MAD": {"starts": 292, "forms": 259, "paths": 298}, "r²SCAN": {"forms": 49, "paths": 30, "further_tops_looked_at": 18}}, "forms": [{"form": "A", "Cu": {"height_A": -1.15, "neighbours_A": {"Rh": [2.56, 2.59, 2.6, 2.62, 2.64, 2.65], "Al": [2.76, 2.92, 2.94, 2.95, 3.03], "O": [3.11]}, "next_atom_beyond_those_A": 3.37, "Voronoi_volume_A3": 16.2, "from_the_nearest_Rh_site_A": 0.13, "Bader_charge_e": 0.08}, "emptiest_Rh_site_before_it_was_emptied": {"height_A": -1.29, "neighbours_A": {"Al": [2.47, 2.49, 2.55, 2.67, 2.7, 2.74, 2.83], "O": [2.6], "Rh": [2.83, 2.93, 2.95, 2.97]}, "next_atom_beyond_those_A": 3.11, "Voronoi_volume_A3": 14.2}, "nearest_atom_to_that_site_now_A": 2.32, "Cu_to_that_A": 4.91, "host_atoms_well_off_their_sites": 1, "over_the_lowest_form_eV": {"r²SCAN": 0.0}}, {"form": "B", "Cu": {"height_A": -1.33, "neighbours_A": {"Al": [2.42, 2.53, 2.61, 2.74, 2.75, 2.75], "Rh": [2.74, 2.78, 2.85, 3.02], "O": [2.8, 3.04]}, "next_atom_beyond_those_A": 3.56, "Voronoi_volume_A3": 15.8, "from_the_nearest_Rh_site_A": 0.05, "Bader_charge_e": -0.48}, "emptiest_Rh_site_before_it_was_emptied": {"height_A": -1.36, "neighbours_A": {"Al": [2.42, 2.47, 2.51, 2.61, 2.64], "Rh": [2.63, 2.83, 2.89, 2.92, 3.0], "O": [3.02, 3.16]}, "next_atom_beyond_those_A": 3.6, "Voronoi_volume_A3": 15.7}, "nearest_atom_to_that_site_now_A": 2.26, "Cu_to_that_A": 5.12, "over_the_lowest_form_eV": {"r²SCAN": 1.73}}, {"form": "C", "Cu": {"height_A": -1.34, "neighbours_A": {"Al": [2.42, 2.51, 2.65, 2.7, 2.72, 2.8], "Rh": [2.71, 2.75, 2.84, 3.05], "O": [2.85]}, "next_atom_beyond_those_A": 3.1, "Voronoi_volume_A3": 15.8, "from_the_nearest_Rh_site_A": 0.07, "Bader_charge_e": -0.46}, "emptiest_Rh_site_before_it_was_emptied": {"height_A": -1.3, "neighbours_A": {"O": [2.32], "Al": [2.45, 2.47, 2.5, 2.58, 2.62, 2.72], "Rh": [2.8, 2.93]}, "next_atom_beyond_those_A": 3.0, "Voronoi_volume_A3": 14.1}, "nearest_atom_to_that_site_now_A": 2.33, "Cu_to_that_A": 4.17, "over_the_lowest_form_eV": {"r²SCAN": 1.74}}, {"form": "D", "Cu": {"height_A": -3.26, "neighbours_A": {"Al": [2.55, 2.56, 2.6, 2.6, 2.61, 2.61, 2.62], "Rh": [2.62, 2.83, 2.92, 2.93, 2.97, 2.99, 3.03]}, "next_atom_beyond_those_A": 4.05, "Voronoi_volume_A3": 13.3, "from_the_nearest_Rh_site_A": 0.03, "Bader_charge_e": -0.56}, "emptiest_Rh_site_before_it_was_emptied": {"height_A": -1.31, "neighbours_A": {"Al": [2.42, 2.46, 2.59, 2.63, 2.64, 2.67], "O": [2.83, 3.14], "Rh": [2.84, 2.91, 2.96, 2.97]}, "next_atom_beyond_those_A": 3.53, "Voronoi_volume_A3": 15.6}, "nearest_atom_to_that_site_now_A": 2.28, "Cu_to_that_A": 4.11, "over_the_lowest_form_eV": {"r²SCAN": 2.31}}, {"form": "E", "Cu": {"height_A": -1.35, "neighbours_A": {"Al": [2.43, 2.52, 2.62, 2.71, 2.75, 2.78], "Rh": [2.7, 2.77, 2.8, 3.03], "O": [2.85]}, "next_atom_beyond_those_A": 3.13, "Voronoi_volume_A3": 15.8, "from_the_nearest_Rh_site_A": 0.09, "Bader_charge_e": -0.47}, "emptiest_Rh_site_before_it_was_emptied": {"height_A": -3.28, "neighbours_A": {"Al": [2.52, 2.54, 2.55, 2.56, 2.58, 2.58, 2.67], "Rh": [2.75, 2.89, 2.97, 2.97, 2.99, 2.99, 3.04]}, "next_atom_beyond_those_A": 4.06, "Voronoi_volume_A3": 13.4}, "nearest_atom_to_that_site_now_A": 2.41, "Cu_to_that_A": 4.04, "over_the_lowest_form_eV": {"r²SCAN": 2.71}}], "main_hops": [{"hop": 1, "between_forms": ["E", "D"], "atoms_that_move_A": [["Cu", 4.03]], "Cu_at_the_top": {"height_A": -1.18, "neighbours_A": {"Al": [2.43, 2.46, 2.58], "Rh": [2.51, 2.53]}, "next_atom_beyond_those_A": 2.94, "Voronoi_volume_A3": 19.0, "Bader_charge_e": -0.35}, "top_over_its_two_ends_eV": {"r²SCAN": [1.51, 1.92]}, "top_over_the_lowest_form_eV": {"r²SCAN": 4.22}}, {"hop": 2, "between_forms": ["B", "C"], "atoms_that_move_A": [["Rh", 3.19]], "Rh_at_the_top": {"height_A": -1.31, "neighbours_A": {"Al": [2.22, 2.32, 2.49], "O": [2.28]}, "next_atom_beyond_those_A": 2.9, "Voronoi_volume_A3": 17.6, "Bader_charge_e": -1.09, "moment_muB": 0.07}, "top_over_its_two_ends_eV": {"r²SCAN": [2.54, 2.53]}, "top_over_the_lowest_form_eV": {"r²SCAN": 4.27}}], "lowest_route_along_[001]": {"hops_in_a_repeat": 30, "repeat_A": {"[001]": 14.89, "[1-10]": 0.0}, "highest_hop": 2, "migration_barrier_eV": {"r²SCAN": 4.27, "PBEsol": 4.01, "RPBE": 3.96}}, "lowest_route_along_[1-10]": {"hops_in_a_repeat": 17, "repeat_A": {"[001]": 0.0, "[1-10]": 8.42}, "highest_hop": 2, "migration_barrier_eV": {"r²SCAN": 4.27, "PBEsol": 4.01, "RPBE": 3.96}}}], "result": {"in the perfect crystal": {"migration_barrier_eV": {"r²SCAN": 3.54, "PBEsol": 3.48, "RPBE": 3.1}}, "along [001]": {"migration_barrier_eV": {"r²SCAN": 4.27, "PBEsol": 4.01, "RPBE": 3.96}}, "along [1-10]": {"migration_barrier_eV": {"r²SCAN": 4.27, "PBEsol": 4.01, "RPBE": 3.96}}, "segregation_energy_eV_negative_if_bound": {"r²SCAN": -4.12, "PBEsol": -3.9, "RPBE": -3.92}, "easiest_top_over_the_lowest_state_in_the_perfect_crystal_eV": {"r²SCAN": 0.14, "PBEsol": 0.11, "RPBE": 0.03}, "easiest_direction_less_the_perfect_crystal_eV": {"r²SCAN": 0.73, "PBEsol": 0.53, "RPBE": 0.86}, "agreement": "The methods agree on the sign. In r²SCAN, PBEsol and RPBE the migration barrier is higher along the interface. They span 0.33 eV, or 38% of the largest.", "with_the_segregation_energy_counted": {"about": "That difference plus the segregation energy is the change in the activation energy of the flux that this defect carries, while it's dilute and in equilibrium with the perfect crystal. A strongly bound one soon fills its sites, and then gains less. Another defect may carry more.", "easiest_direction_less_the_perfect_crystal_eV": {"r²SCAN": -3.4, "PBEsol": -3.37, "RPBE": -3.07}, "agreement": "The methods agree on the sign. In r²SCAN, PBEsol and RPBE that flux has a lower activation energy along the interface. They span 0.33 eV, or 10% of the largest."}, "log10_rates": {"about": "The common logarithm of (kT/h) exp(−E/kT), per second, with that migration barrier as E. The prefactor is assumed, and entropies and correlation are left out, so it may be off by a few powers of ten. It's for a defect that is already there.", "at_100_C": {"easiest direction": {"r²SCAN": -44.8, "PBEsol": -41.3, "RPBE": -40.6, "spread": 4.2}, "perfect crystal": {"r²SCAN": -34.9, "PBEsol": -34.1, "RPBE": -29.0, "spread": 5.9}}, "at_400_C": {"easiest direction": {"r²SCAN": -18.8, "PBEsol": -16.9, "RPBE": -16.5, "spread": 2.3}, "perfect crystal": {"r²SCAN": -13.4, "PBEsol": -12.9, "RPBE": -10.1, "spread": 3.3}}}}, "structures": {"of": "Cu in place of Rh, with one Rh vacancy, at the interface, relaxed in r²SCAN", "cell_A": [[0.0, 8.4245, 0.0], [-14.8926, 0.0, 0.0], [0.5693, 0.2004, 23.4122]], "interface_at_z_A": 11.71, "symbols": "Al Al Al Al Al Al Al Al Al Al Si Si Si Si Si Si O O O O O O O O O O O O Rh Rh Rh Rh Rh Rh Rh Rh Rh Rh Al Al Al Al Al Al Al Al Al Al Al Al Al Al Al Al Al Al Al Al Al Al Al Al Al Al Al Al Al Al Al Al Al Al Al Al Al Al Al Al Al Al Al Al Al Al Al Al Al Al O O O O O O O O O O O O Si Si Si Si Si Si O O O O O O O O O O O O Si Si Si Si Si Si O O O O O O O O O O O O Si Si Si Si Si Si O O O O O O O O O O O O Si Si Si Si Si Si O O O O O O O O O O O O Al Rh Rh Rh Rh Rh Rh Rh Rh Rh Rh Rh Rh Rh Rh Rh Rh Rh Rh Rh Rh Rh Rh Rh Rh Rh Rh Rh Rh Rh Rh Rh Rh Rh Rh Rh Rh Rh Rh Rh Rh Rh Rh Rh Rh Rh Rh Rh Rh Rh Cu", "lowest_form_A": [[4.72, -5.04, 0.03], [5.04, -0.74, 22.9], [8.15, -4.8, 23.32], [8.23, -0.65, 23.36], [11.28, -4.9, 23.24], [10.59, -0.75, 0.02], [14.21, -4.83, 23.27], [14.55, -0.77, 22.61], [2.4, -5.01, 22.83], [1.74, -0.86, 0.12], [14.71, -5.63, 20.79], [9.77, -5.46, 20.76], [4.69, -5.9, 20.79], [12.27, -1.31, 20.73], [7.25, -1.42, 20.7], [2.27, -1.64, 20.82], [13.47, -5.75, 21.83], [8.57, -5.67, 21.83], [3.28, -5.98, 21.59], [11.27, -1.56, 21.98], [5.92, -1.59, 21.62], [0.87, -1.76, 21.62], [10.96, -4.73, 21.54], [5.82, -5.61, 21.92], [0.83, -4.96, 21.92], [8.46, -0.96, 21.65], [3.32, -1.21, 22.04], [13.46, -0.4, 21.31], [3.17, -7.26, 0.22], [3.1, -3.17, 0.22], [6.03, -7.34, 0.19], [6.08, -2.98, 0.19], [9.06, -7.19, 0.19], [9.14, -3.03, 0.22], [12.22, -7.29, 0.12], [12.11, -3.0, 0.2], [0.2, -7.35, 0.22], [0.26, -3.02, 0.2], [4.66, -2.94, 2.16], [4.66, -7.17, 2.17], [7.64, -2.94, 2.13], [7.61, -7.16, 2.14], [10.63, -2.95, 2.15], [10.64, -7.15, 2.08], [13.59, -2.95, 2.12], [13.6, -7.18, 2.15], [1.69, -2.97, 2.19], [1.68, -7.16, 2.17], [4.68, -0.84, 4.24], [4.67, -5.05, 4.22], [7.63, -0.83, 4.21], [7.66, -5.04, 4.24], [10.63, -0.83, 4.21], [10.62, -5.05, 4.21], [13.58, -0.84, 4.22], [13.6, -5.05, 4.2], [1.68, -0.84, 4.21], [1.68, -5.06, 4.22], [4.67, -7.14, 6.38], [4.66, -2.93, 6.37], [7.66, -7.13, 6.39], [7.65, -2.93, 6.38], [10.6, -7.13, 6.38], [10.62, -2.95, 6.36], [13.59, -7.15, 6.36], [13.59, -2.95, 6.37], [1.68, -7.15, 6.37], [1.68, -2.94, 6.37], [4.65, -5.03, 8.44], [4.63, -0.81, 8.41], [7.66, -5.03, 8.52], [7.65, -0.81, 8.45], [10.6, -5.04, 8.61], [10.58, -0.82, 8.4], [13.57, -5.06, 8.43], [13.64, -0.82, 8.43], [1.66, -5.04, 8.42], [1.67, -0.83, 8.46], [4.66, -2.92, 10.7], [4.58, -7.1, 10.69], [7.57, -2.86, 10.46], [7.62, -7.17, 10.72], [10.68, -2.9, 10.7], [10.83, -7.26, 10.68], [13.61, -2.96, 10.73], [13.12, -0.94, 12.52], [1.65, -2.96, 10.72], [1.61, -7.16, 10.73], [12.32, -5.01, 13.04], [7.62, -2.92, 12.18], [2.24, -3.91, 12.14], [9.43, -0.99, 13.05], [5.13, -8.05, 12.11], [14.7, -0.41, 12.97], [10.55, -7.03, 12.52], [7.4, -6.9, 12.47], [1.45, -6.86, 12.45], [10.13, -3.37, 12.46], [4.43, -2.61, 12.42], [13.52, -2.74, 12.63], [10.38, -8.24, 13.62], [6.22, -7.68, 13.28], [0.9, -7.82, 13.6], [8.83, -2.55, 13.15], [3.38, -3.5, 13.25], [13.2, -3.85, 13.76], [14.52, -4.47, 14.41], [9.58, -5.11, 14.17], [4.18, -4.75, 13.91], [11.88, -0.6, 13.98], [6.84, -0.56, 14.02], [2.13, -0.23, 14.26], [9.96, -7.54, 14.99], [5.42, -6.92, 14.45], [15.03, -7.05, 14.8], [8.2, -2.67, 14.65], [2.62, -2.8, 14.48], [12.38, -3.02, 14.91], [14.63, -5.67, 15.5], [9.53, -6.02, 15.47], [4.62, -5.7, 15.12], [12.04, -1.54, 15.43], [7.19, -1.53, 15.25], [2.22, -1.47, 15.28], [13.18, -5.86, 16.17], [8.06, -6.08, 16.08], [3.28, -6.13, 15.94], [10.62, -1.52, 16.11], [5.81, -2.02, 15.94], [0.79, -1.68, 16.0], [10.6, -5.45, 16.55], [5.63, -5.06, 16.23], [0.84, -5.27, 16.6], [8.06, -0.82, 16.42], [3.32, -1.19, 16.42], [13.21, -0.91, 16.33], [12.04, -5.52, 17.26], [6.98, -5.4, 17.05], [2.33, -5.61, 17.13], [9.46, -1.07, 17.18], [4.78, -1.44, 17.06], [14.61, -1.24, 17.11], [12.37, -4.11, 17.97], [7.53, -4.0, 17.63], [2.89, -4.25, 17.79], [9.84, -8.09, 17.86], [5.27, -0.0, 17.61], [15.09, 0.06, 17.94], [12.02, -6.68, 18.37], [6.74, -6.4, 18.29], [2.24, -6.75, 18.27], [9.37, -2.26, 18.25], [4.67, -2.44, 18.33], [14.4, -2.46, 18.13], [10.9, -7.66, 19.01], [6.02, -7.73, 18.85], [1.24, -7.76, 19.02], [8.45, -3.45, 18.84], [3.76, -3.6, 18.98], [13.48, -3.49, 18.97], [14.44, -4.66, 19.54], [9.36, -4.64, 19.42], [4.68, -4.7, 19.7], [11.6, -0.6, 19.45], [7.07, -0.35, 19.5], [2.15, -0.49, 19.69], [10.18, -6.95, 20.25], [4.98, -7.29, 20.01], [15.33, -6.99, 20.2], [7.53, -2.87, 20.03], [2.76, -2.99, 20.11], [12.8, -2.75, 20.21], [10.6, -5.14, 12.8], [3.18, -5.07, 2.19], [3.2, -0.85, 2.18], [6.17, -5.05, 2.16], [6.16, -0.84, 2.18], [9.13, -5.05, 2.16], [9.13, -0.82, 2.16], [12.12, -5.08, 2.12], [12.1, -0.82, 2.17], [0.19, -5.06, 2.13], [0.18, -0.88, 2.19], [3.18, -2.94, 4.28], [3.18, -7.15, 4.28], [6.16, -2.94, 4.27], [6.16, -7.13, 4.28], [9.13, -2.94, 4.26], [9.13, -7.14, 4.26], [12.11, -2.95, 4.25], [12.1, -7.15, 4.26], [0.19, -2.95, 4.27], [0.19, -7.16, 4.26], [3.16, -0.82, 6.33], [3.17, -5.04, 6.33], [6.16, -0.82, 6.34], [6.16, -5.03, 6.35], [9.13, -0.82, 6.32], [9.14, -5.04, 6.38], [12.1, -0.84, 6.34], [12.1, -5.04, 6.32], [0.19, -0.84, 6.32], [0.19, -5.04, 6.32], [3.18, -7.13, 8.42], [3.17, -2.94, 8.44], [6.17, -7.13, 8.44], [6.15, -2.91, 8.41], [9.14, -2.97, 8.48], [12.07, -7.13, 8.39], [12.09, -2.97, 8.42], [0.2, -7.16, 8.42], [0.19, -2.93, 8.42], [3.1, -5.13, 10.39], [3.13, -0.83, 10.37], [6.09, -5.03, 10.37], [6.08, -0.83, 10.36], [9.12, -7.07, 8.53], [9.16, -0.78, 10.38], [12.14, -0.89, 10.34], [15.04, -5.03, 10.35], [15.09, -0.91, 10.48], [12.17, -5.05, 10.53], [13.58, -7.22, 10.56]], "top_of_the_easiest_route_A": [[4.72, -5.04, 0.03], [5.04, -0.74, 22.9], [8.15, -4.8, 23.32], [8.23, -0.65, 23.36], [11.28, -4.9, 23.24], [10.59, -0.75, 0.02], [14.21, -4.83, 23.27], [14.55, -0.77, 22.61], [2.4, -5.01, 22.83], [1.74, -0.86, 0.12], [14.71, -5.63, 20.79], [9.77, -5.46, 20.76], [4.69, -5.9, 20.79], [12.27, -1.31, 20.73], [7.25, -1.42, 20.7], [2.27, -1.64, 20.82], [13.47, -5.75, 21.83], [8.57, -5.67, 21.83], [3.28, -5.98, 21.59], [11.27, -1.56, 21.98], [5.92, -1.59, 21.62], [0.87, -1.76, 21.62], [10.96, -4.73, 21.54], [5.82, -5.61, 21.92], [0.83, -4.96, 21.92], [8.46, -0.96, 21.65], [3.32, -1.21, 22.04], [13.46, -0.4, 21.31], [3.17, -7.26, 0.22], [3.1, -3.17, 0.22], [6.03, -7.34, 0.19], [6.08, -2.98, 0.19], [9.06, -7.19, 0.19], [9.14, -3.03, 0.22], [12.22, -7.29, 0.12], [12.11, -3.0, 0.2], [0.2, -7.35, 0.22], [0.26, -3.02, 0.2], [4.67, -2.94, 2.17], [4.67, -7.17, 2.18], [7.64, -2.94, 2.13], [7.62, -7.16, 2.14], [10.63, -2.96, 2.15], [10.64, -7.15, 2.08], [13.6, -2.95, 2.12], [13.61, -7.18, 2.14], [1.7, -2.97, 2.2], [1.7, -7.16, 2.17], [4.69, -0.84, 4.26], [4.69, -5.05, 4.21], [7.65, -0.83, 4.23], [7.66, -5.05, 4.23], [10.63, -0.83, 4.2], [10.64, -5.06, 4.21], [13.6, -0.85, 4.21], [13.61, -5.06, 4.17], [1.71, -0.85, 4.21], [1.7, -5.06, 4.22], [4.68, -7.15, 6.44], [4.68, -2.94, 6.41], [7.66, -7.15, 6.39], [7.66, -2.93, 6.4], [10.63, -7.15, 6.36], [10.64, -2.94, 6.37], [13.62, -7.15, 6.36], [13.61, -2.96, 6.38], [1.71, -7.17, 6.36], [1.7, -2.94, 6.38], [4.62, -5.04, 8.58], [4.69, -0.82, 8.43], [7.66, -5.04, 8.43], [7.68, -0.81, 8.52], [10.61, -5.05, 8.39], [10.61, -0.84, 8.45], [13.72, -5.12, 8.56], [13.61, -0.83, 8.35], [1.72, -5.04, 8.19], [1.64, -0.87, 8.41], [4.77, -2.97, 10.7], [4.65, -7.02, 10.65], [7.66, -2.82, 10.65], [7.73, -7.15, 10.92], [10.66, -2.85, 10.89], [10.8, -7.19, 10.68], [13.5, -3.04, 10.77], [13.32, -0.96, 12.58], [1.63, -2.83, 10.76], [1.29, -7.5, 11.0], [12.39, -5.07, 13.54], [7.83, -3.79, 12.16], [2.01, -3.89, 12.15], [9.42, -0.79, 12.78], [4.94, -8.06, 12.07], [14.62, -0.49, 13.57], [10.84, -7.0, 12.53], [7.24, -6.99, 12.61], [1.52, -7.1, 12.66], [10.32, -3.32, 12.68], [4.32, -2.83, 12.38], [13.56, -2.84, 12.64], [10.43, -8.25, 13.51], [6.04, -7.84, 13.28], [0.96, -7.93, 13.91], [8.85, -3.61, 13.39], [3.24, -3.67, 13.23], [13.32, -3.84, 13.92], [14.7, -4.42, 14.51], [9.46, -5.09, 13.97], [4.03, -4.98, 13.8], [11.9, -0.62, 13.95], [6.64, -0.8, 13.88], [2.22, -0.36, 14.45], [9.99, -7.48, 14.88], [5.27, -7.14, 14.52], [15.33, -6.96, 15.08], [8.1, -2.9, 14.62], [2.63, -2.96, 14.54], [12.61, -2.91, 15.05], [14.76, -5.58, 15.64], [9.55, -6.01, 15.37], [4.54, -5.83, 15.09], [12.14, -1.43, 15.43], [7.17, -1.65, 15.15], [2.25, -1.66, 15.4], [13.28, -5.8, 16.24], [8.09, -6.01, 15.99], [3.24, -6.14, 16.0], [10.7, -1.48, 16.11], [5.87, -2.1, 16.0], [0.8, -1.81, 16.11], [10.66, -5.36, 16.33], [5.63, -5.11, 16.07], [0.88, -5.11, 16.8], [8.13, -0.85, 16.18], [3.35, -1.44, 16.55], [13.25, -0.75, 16.37], [12.03, -5.49, 17.2], [6.94, -5.41, 16.97], [2.37, -5.55, 17.23], [9.45, -1.09, 17.08], [4.85, -1.51, 17.11], [14.61, -1.22, 17.14], [12.31, -4.11, 18.0], [7.46, -4.04, 17.63], [3.05, -4.22, 17.8], [9.74, -8.13, 17.86], [5.27, -0.03, 17.58], [15.17, 0.07, 17.95], [11.9, -6.7, 18.26], [6.73, -6.45, 18.18], [2.29, -6.68, 18.38], [9.3, -2.3, 18.13], [4.82, -2.43, 18.45], [14.3, -2.41, 18.18], [10.84, -7.68, 18.97], [6.02, -7.74, 18.82], [1.28, -7.74, 19.05], [8.41, -3.47, 18.81], [3.84, -3.56, 19.03], [13.43, -3.49, 18.99], [14.41, -4.66, 19.55], [9.34, -4.64, 19.42], [4.74, -4.67, 19.75], [11.59, -0.59, 19.45], [7.06, -0.34, 19.5], [2.18, -0.48, 19.72], [10.17, -6.95, 20.23], [4.98, -7.27, 19.98], [15.33, -7.0, 20.22], [7.54, -2.86, 20.01], [2.78, -2.98, 20.12], [12.76, -2.77, 20.25], [10.93, -5.17, 12.64], [3.19, -5.08, 2.19], [3.22, -0.86, 2.18], [6.18, -5.05, 2.16], [6.17, -0.84, 2.19], [9.14, -5.05, 2.16], [9.14, -0.82, 2.16], [12.12, -5.08, 2.11], [12.1, -0.83, 2.16], [0.21, -5.06, 2.13], [0.2, -0.88, 2.19], [3.2, -2.94, 4.29], [3.2, -7.16, 4.3], [6.17, -2.94, 4.29], [6.16, -7.14, 4.29], [9.14, -2.93, 4.27], [9.14, -7.15, 4.26], [12.12, -2.96, 4.24], [12.12, -7.15, 4.25], [0.2, -2.95, 4.27], [0.21, -7.17, 4.25], [3.18, -0.84, 6.36], [3.24, -5.04, 6.33], [6.18, -0.82, 6.36], [6.16, -5.03, 6.36], [9.14, -0.83, 6.34], [9.14, -5.04, 6.33], [12.11, -0.84, 6.29], [12.13, -5.05, 6.32], [0.21, -0.85, 6.31], [0.19, -5.06, 6.28], [3.18, -7.18, 8.59], [3.2, -2.93, 8.58], [6.16, -7.14, 8.48], [6.17, -2.93, 8.46], [9.15, -7.16, 8.45], [9.14, -2.92, 8.48], [12.13, -7.16, 8.38], [12.14, -2.94, 8.4], [0.28, -7.16, 8.43], [0.22, -3.04, 8.47], [1.66, -5.29, 10.39], [6.22, -5.07, 10.4], [6.11, -0.88, 10.41], [9.16, -5.11, 10.41], [9.2, -0.8, 10.55], [12.02, -4.97, 10.33], [12.21, -0.86, 10.36], [14.98, -1.01, 10.36], [13.63, -7.03, 10.68], [3.09, -0.83, 10.36]]}, "notes_on_the_results": {"doubts": ["For Cu in place of Rh, with one Rh vacancy, at the interface: the host can rebuild around it into a structure that is 0.48 eV lower in r²SCAN, at the relaxations' settings. That was set aside, so its forms here are only metastable, and a route through rebuilt ones might have a lower top."]}, "run_times": ["search for forms and paths on the learned potential PET-MAD, 2 runs (223 atoms): 96 to 16,371 s each on 16 vCPUs (AMD EPYC 9755).", "r²SCAN relaxations of forms, paths and saddles in the DFT code, 27 runs (223 atoms): 24 to 364 s each on one H100.", "force constants on the learned potential PET-MAD, from which DFT's optimiser starts, 22 runs (223 atoms): 55 to 638 s each on 8 vCPUs (AMD EPYC 9755).", "search for forms and paths on the learned potential PET-MAD, 15 runs (127 to 223 atoms): 2 to 2,678 s each on 8 vCPUs (AMD EPYC, AMD EPYC 9755).", "r²SCAN single point, with a search for lower electronic states, in the DFT code, 13 runs (127 to 224 atoms): 36 to 119 s each on one H100.", "PBEsol stresses of the perfect crystal, for its lattice, in the DFT code (2 atoms): 10 s on 16 vCPUs (AMD EPYC).", "PBEsol single point, with a search for lower electronic states, in the DFT code, 6 runs (127 to 223 atoms): 21 to 38 s each on one H100.", "RPBE stresses of the perfect crystal, for its lattice, in the DFT code (2 atoms): 8 s on 16 vCPUs (AMD EPYC).", "RPBE single point, with a search for lower electronic states, in the DFT code, 7 runs (127 to 224 atoms): 22 to 36 s each on one H100.", "PBEsol single point, with a search for lower electronic states, in the DFT code, 2 runs (128 to 224 atoms): 127 to 582 s each on 16 vCPUs (AMD EPYC).", "RPBE single point, with a search for lower electronic states, in the DFT code, in which at least one calculation stopped for want of memory (224 atoms): 576 s on 16 vCPUs (AMD EPYC).", "r²SCAN relaxations of forms, paths and saddles in the DFT code, 5 runs (127 atoms): 375 to 935 s each on 8 vCPUs (AMD EPYC 9755).", "r²SCAN single point, with a search for lower electronic states, in the DFT code (128 atoms): 35 s on one H200.", "RPBE single point, with a search for lower electronic states, in the DFT code (128 atoms): 123 s on 16 vCPUs (AMD EPYC)."]}